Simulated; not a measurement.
{"material": "amorphous Sb₁₂In₉Ge₈Se₇₁", "family": "selector and phase-change alloys", "design": {"base": "Se", "second": "Ge", "second_percent": 8, "third": "Sb", "third_percent": 12, "fourth": "In", "fourth_percent": 9}, "nominal_atomic_percent": {"Ge": 8.0, "In": 9.0, "Sb": 12.0, "Se": 71.0}, "method": "One cell of this glass. A learned potential (a NEP) made a melt of about 100 atoms at 1400 K. The DFT code then cooled it on r²SCAN+rVV10's own forces, from 1200 to 300 K at 14 K/ps under 0.3 GPa, at Γ, with large-core PAW datasets, a cutoff of 300 eV, a smearing of 0.15 eV, steps of 10 fs and a loose convergence of the electrons. It then relaxed the atoms and the volume at 0 K, with its usual datasets. One cell's values scatter about the glass's. The load was chosen to bring six trial glasses near their measured densities when a learned potential cooled them. So fast a quench leaves more disorder than a real glass has, and the composition may really crystallise or unmix. The DFT code calculated the cells in r²SCAN+rVV10 at Γ, without spin. A cell counts as relaxed if no force is over 0.15 eV/Å. A learned potential proposes how the ions follow a strain or a field, and directions in which it slides are pinned. That can leave one cell's modulus a fifth too high. The moduli are Voigt's averages, an upper bound. Neighbours are counted within 0.4 Å of the sum of their covalent radii but not across four-membered rings, and their means are over the atoms. The mean bond length averages each kind of bond's median. The formation energy is from the elements' crystals, in the same build and at the same cutoff but on their own k-meshes, with no correction. The electrons' responses are plain r²SCAN's. ε∞ and the Born charges are by perturbation theory, on a shifted 2×2×2 mesh. The spectrum is the DFT code's, of independent electrons on a 2×2×2 mesh, with the empty bands raised by HSE06's shift. Tauc's line is fitted where α is 100,000 to 400,000 per cm. The index is at 1550 nm, from that spectrum alone. The index leaves out the defects' absorption, below the Tauc gap or under 0.25 eV in r²SCAN. From that cut up to the foot of the range of Tauc's fit, or to 0.2 eV above the cut if that is higher, ε₂ is capped by a curve of Tauc's form, (1 − cut/E)², which is scaled to meet the spectrum there, so that ε₂ falls to zero with no step. That shape is a choice. The cut, and the share of ε₂ that the cap keeps, are the whole glass's. A nearly gapless cell's index can be a fifth from the others'. In plain r²SCAN this cell's gap is 1.40 eV at Γ, but 1.26 eV on the spectrum's mesh, so a gap at Γ overstates its band gap.", "check_against_measurements": "None of these values has been checked against measurements.", "atoms_in_the_cell": {"Ge": 8, "In": 9, "Sb": 11, "Se": 69}, "density_g_per_cm3": 4.681, "youngs_modulus_gpa": null, "mean_coordination": 2.577, "mean_bond_length_angstrom": 2.518, "formation_energy_ev_per_atom": -0.218, "static_dielectric_constant": 13.211, "refractive_index": 2.745, "tauc_gap_ev": 1.644, "bulk_modulus_gpa": null, "shear_modulus_gpa": null, "electronic_dielectric_constant": 7.674, "hse06_gap_between_levels_at_gamma_ev": 1.875, "failures": [], "structure_relaxed_by_dft": {"cubic_cell_side_angstrom": 14.392, "positions_angstrom": {"Ge": [[5.206, 5.414, 7.833], [10.919, 5.238, 13.063], [7.013, 13.526, 9.301], [12.042, 7.284, 5.194], [3.779, 6.412, 12.095], [1.903, 4.981, 9.223], [14.362, 5.13, 3.41], [6.765, 2.113, 1.679]], "In": [[1.784, 11.499, 7.243], [7.316, 4.32, 4.535], [4.839, 9.619, 4.311], [13.692, 13.994, 6.387], [2.284, 12.603, 3.405], [7.667, 13.236, 12.582], [10.51, 10.847, 14.069], [14.17, 1.446, 3.036], [0.214, 12.473, 0.321]], "Sb": [[0.476, 2.262, 13.111], [9.047, 8.252, 3.885], [14.307, 9.281, 13.252], [5.208, 2.868, 8.856], [11.449, 2.504, 10.988], [10.714, 4.548, 1.973], [13.94, 13.983, 10.382], [11.613, 10.865, 6.317], [8.99, 13.545, 2.348], [4.162, 9.458, 9.449], [2.822, 6.815, 3.573]], "Se": [[7.426, 10.78, 11.718], [1.734, 0.539, 11.586], [6.528, 6.603, 9.483], [11.488, 12.998, 3.181], [11.59, 8.499, 3.245], [13.435, 1.897, 5.389], [14.153, 4.836, 8.183], [5.281, 10.693, 0.813], [5.396, 3.173, 3.217], [12.805, 10.317, 0.728], [8.543, 0.318, 10.648], [8.426, 5.845, 2.641], [3.12, 6.59, 8.028], [12.504, 8.285, 11.694], [5.619, 5.192, 11.123], [8.832, 9.199, 0.782], [1.172, 13.919, 8.216], [1.612, 5.599, 11.503], [13.362, 7.025, 8.39], [10.015, 3.329, 14.118], [5.185, 1.319, 6.753], [1.873, 0.365, 0.044], [0.463, 11.595, 12.271], [10.732, 4.31, 8.648], [3.965, 5.649, 14.374], [7.221, 0.235, 7.152], [11.471, 13.155, 7.473], [4.424, 3.406, 13.777], [6.728, 9.047, 6.054], [9.931, 7.395, 6.271], [11.464, 6.623, 0.5], [0.449, 7.244, 2.508], [10.537, 9.66, 8.31], [9.126, 2.838, 5.634], [2.635, 2.762, 8.862], [9.422, 11.193, 4.822], [5.757, 6.085, 5.636], [13.846, 3.609, 1.62], [12.784, 4.609, 11.741], [5.963, 14.225, 1.521], [10.553, 9.709, 11.617], [3.961, 8.754, 11.993], [12.377, 4.988, 4.77], [1.863, 4.64, 4.709], [10.213, 6.408, 9.634], [13.927, 8.113, 6.387], [4.812, 8.625, 1.881], [12.784, 14.123, 1.542], [13.165, 1.805, 9.198], [1.574, 9.734, 9.108], [3.526, 12.011, 9.942], [2.68, 8.692, 5.338], [6.79, 3.248, 13.951], [4.968, 13.861, 10.477], [7.512, 11.286, 6.204], [11.116, 11.35, 9.969], [7.486, 11.169, 9.357], [9.017, 1.787, 2.531], [8.867, 3.014, 7.962], [7.432, 10.893, 1.7], [9.807, 13.393, 14.187], [1.978, 11.017, 1.48], [5.438, 13.983, 13.624], [12.678, 0.918, 12.867], [9.127, 5.945, 11.629], [2.265, 0.743, 2.546], [4.284, 12.071, 6.913], [0.342, 11.914, 5.051], [4.663, 12.28, 4.491]]}}, "notes_on_the_results": {"why_null": "Values of youngs_modulus_gpa, bulk_modulus_gpa and shear_modulus_gpa that aren't known to be sound are left out."}, "run_times": ["melt and quench on a learned NEP in LAMMPS, and an anneal on PET-MAD-S 1.6, of which only 4 hot melts are used here, 6 runs (97 to 103 atoms): 2,273 to 2,502 s each on 4 vCPUs (AMD EPYC).", "r²SCAN+rVV10 dynamics in the DFT code, for one of a quench's four stages, 16 runs (97 to 103 atoms): 211 to 333 s each on one H100.", "r²SCAN+rVV10 relaxation, 4 runs (97 to 103 atoms): 127 to 156 s each on 8 vCPUs (Intel Xeon).", "r²SCAN optical spectrum and HSE06 levels in the DFT code, 4 runs (97 to 103 atoms): 139 to 210 s each on 16 vCPUs (AMD EPYC).", "r²SCAN+rVV10 elastic constants in the DFT code, with the ions' moves proposed by the learned potential PET-MAD-S 1.6, 4 runs (97 to 103 atoms): 187 to 353 s each on 16 vCPUs (AMD EPYC, Intel Xeon).", "r²SCAN response to a field in the DFT code, 4 runs (97 to 103 atoms): 20 to 26 s each on one H100.", "r²SCAN+rVV10 force constants in the DFT code, along moves proposed by the learned potential PET-MAD-S 1.6, 4 runs (97 to 103 atoms): 152 to 291 s each on 16 vCPUs (AMD EPYC, Intel Xeon)."]}